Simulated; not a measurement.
{"formula": "ZnTe", "space_group": "P6_3mc", "property": "Seebeck coefficient against doping and temperature", "of": {"carriers": "holes"}, "method": {"name": "Boltzmann equation at a constant relaxation time, on r²SCAN's bands with spin–orbit coupling and without rVV10", "program": "The DFT code and BoltzTraP2 26.3.1"}, "notes": ["BoltzTraP2 interpolated the bands from 113 k-points that symmetry leaves distinct, and misses further points near the edges by about 1 meV.", "Each mass is that of one parabolic band with as many holes and the same conductivity or Seebeck coefficient.", "The values without an axis are for grains of all orientations side by side.", "While one sign of carrier conducts, the coefficient depends on how the relaxation time changes with energy, and not on its length. The second set of values has scattering in proportion to the density of states, which in doped crystals missed measurements by more, nearly always falling short, and sometimes had the wrong sign.", "Doping only moves the Fermi level in the static crystal's bands, which is crude at 10²¹ per cm³. Phonon drag and polarons are left out, and whether the crystal can be so doped or so heated isn't calculated.", "The remaining notes are on the crystal's structure and ground state.", "A real form can lie above another if it is made at high pressure or temperature. DFT can also misrank two forms, as r²SCAN puts rutile above anatase, and hcp Co above bcc.", "The gap in r²SCAN+rVV10 is typically 20 to 30% too narrow, by our tests.", "With spin–orbit coupling a gap in r²SCAN+rVV10 is usually too narrow, so it needn't be nearer the real one than the gap without."], "caution": "Some of these results are doubtful; see the notes after them.", "structure": {"cell": {"a": 4.288, "c": 7.065}, "sites": [["Zn", "2b", "1/3", "2/3", 0], ["Te", "2b", "1/3", "2/3", 0.3732]], "relaxed_in": "r²SCAN+rVV10", "starting_structure": "a measured one from the Crystallography Open Database"}, "values": {"net_doping_per_cm3": [1e+18, 1e+19, 1e+20, 1e+21], "seebeck_coefficient_microvolt_per_K": {"300 K": [399, 221, 103, 26], "600 K": [535, 342, 172, 53], "900 K": [604, 407, 222, 78]}, "seebeck_coefficient_with_scattering_by_density_of_states_microvolt_per_K": {"300 K": [303, 128, 57, 10], "600 K": [435, 245, 107, 22], "900 K": [514, 319, 152, 35]}, "seebeck_coefficient_by_axis_microvolt_per_K": {"a": {"300 K": [387, 208, 96, 26], "600 K": [523, 330, 166, 53], "900 K": [595, 399, 216, 79]}, "c": {"300 K": [460, 275, 119, 26], "600 K": [573, 376, 188, 52], "900 K": [624, 426, 233, 77]}}, "conductivity_over_relaxation_time_1e18_per_ohm_m_s": {"300 K": [0.058, 0.53, 4.4, 38], "600 K": [0.047, 0.46, 4.3, 37], "900 K": [0.044, 0.43, 4.2, 36]}, "conductivity_over_relaxation_time_by_axis_1e18_per_ohm_m_s": {"a": {"300 K": [0.072, 0.64, 4.7, 38], "600 K": [0.053, 0.51, 4.6, 38], "900 K": [0.047, 0.46, 4.4, 37]}, "c": {"300 K": [0.029, 0.3, 3.8, 37], "600 K": [0.035, 0.36, 3.9, 37], "900 K": [0.037, 0.38, 3.9, 36]}}, "undoped_seebeck_coefficient_microvolt_per_K": {"900 K": -547}, "undoped_seebeck_coefficient_with_scattering_by_density_of_states_microvolt_per_K": {"900 K": -847}, "undoped_seebeck_coefficient_by_axis_microvolt_per_K": {"a": {"900 K": -557}, "c": {"900 K": -521}}, "undoped_conductivity_over_relaxation_time_1e18_per_ohm_m_s": {"900 K": 0.00014}, "undoped_conductivity_over_relaxation_time_by_axis_1e18_per_ohm_m_s": {"a": {"900 K": 0.00016}, "c": {"900 K": 0.00012}}, "undoped_carriers_of_each_sign_per_cm3": {"900 K": 830000000000000.0}, "fermi_level_below_the_valence_band_top_eV": {"300 K": [-0.05, 0.02, 0.12, 0.43], "600 K": [-0.18, -0.05, 0.1, 0.43], "900 K": [-0.33, -0.15, 0.06, 0.41]}, "conductivity_mass_in_electron_masses": {"300 K": [0.49, 0.53, 0.64, 0.74], "600 K": [0.6, 0.61, 0.65, 0.76], "900 K": [0.65, 0.65, 0.67, 0.77]}, "seebeck_mass_in_electron_masses": {"300 K": [0.48, 0.53, 0.8, 0.88], "600 K": [0.69, 0.71, 0.81, 0.89], "900 K": [0.78, 0.79, 0.83, 0.91]}, "highest_power_factor_over_relaxation_time_1e10_W_per_m_K2_s": {"300 K": 4.7, "600 K": 14, "900 K": 25}, "doping_at_that_power_factor_per_cm3": {"300 K": 1e+20, "600 K": 2e+20, "900 K": 4e+20}, "seebeck_coefficient_at_that_power_factor_microvolt_per_K": {"300 K": 92, "600 K": 122, "900 K": 133}, "with_a_coefficient_of_at_least_100_microvolt_per_K": {"highest_power_factor_over_relaxation_time_1e10_W_per_m_K2_s": {"300 K": 4.6}, "doping_at_that_power_factor_per_cm3": {"300 K": 1e+20}, "seebeck_coefficient_at_that_power_factor_microvolt_per_K": {"300 K": 101}}, "gap_of_these_bands_eV": 1.63}, "ground_state": {"method": "r²SCAN+rVV10", "program": "dft", "energy_above_hull_meV_per_atom": 6, "magnetic_order": "none"}, "notes_on_the_results": {"notes": ["The bands have a gap of 1.63 eV, against a gap of 1.91 eV without spin–orbit coupling.", "Within 0.3 eV of their top, the valence bands have maxima at Γ (one valley) and at Γ (one valley, 0.08 eV lower).", "The undoped values hang on the gap, and the coefficient above all on the assumption that electrons and holes have the same relaxation time. At 900 K they hold only for a perfect crystal, since a real one's defects can outnumber so few carriers. At 900 K the coefficient can be tens of μV/K off, since the sums count no state over 18 kT from the Fermi level. At 300 and 600 K the gap is too wide for the sums to give them.", "The highest power factor is sought among the dopings of 10¹⁷ to 10²¹ per cm³ that give the coefficient the carriers' own sign, and leave the Fermi level within 0.5 eV of the gap. At 300 K its coefficient is under 100 μV/K in size, so the carriers' own conduction of heat would leave a poor thermoelectric.", "The remaining notes are on the crystal's structure and ground state.", "The crystal lies 6 meV per atom above another structure of this formula, a measured one (COD 1540181) in space group F-43m."], "on_the_method": {"known_error": "In our only tests with gaps over 1 eV in r²SCAN, on three oxides and TiCoSb, whose gaps reach 2.2 eV, it fell short of all 14 measured coefficients, typically by a third."}}, "run_times": {"this_property": ["r²SCAN single point, 2 runs (4 atoms): 5 s (108 k-points) and 8 s (486 k-points) on 4 vCPUs (AMD EPYC).", "r²SCAN single point with band energies, 2 runs (4 atoms, 108 k-points): 5 s (bands at 3 k-points) and 9 s (bands at 64 k-points) on 4 vCPUs (AMD EPYC).", "r²SCAN+SOC single point with band energies, 4 runs (4 atoms, 108 k-points): from 10 s (bands at 3 k-points) to 24 s (bands at 71 k-points) on 4 vCPUs (AMD EPYC), summing to 62 s.", "BoltzTraP2, band interpolation and Boltzmann transport (4 atoms, 12 bands, 113 irreducible k-points): 26 s on 4 vCPUs (Intel Xeon).", "BoltzTraP2, band interpolation and search for valleys (4 atoms, 12 bands, 113 irreducible k-points): 17 s on 4 vCPUs (Intel Xeon).", "Together these used 8.8 vCPU-minutes."]}}